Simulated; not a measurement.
{"formula": "Ba2SiP2", "space_group": "P2_1/c", "property": "surface energy and band edges", "of": {"face": "(0 1 1)", "termination": "Ba, with BaP at 0.14 Å beneath it as cut"}, "method": {"name": "r²SCAN+rVV10 on a slab, with HSE06 for the band edges that are marked so", "program": "dft", "known_error": "In our tests on ten faces, ionisation energies were on average 0.4 eV off in HSE06 and 0.8 in r²SCAN, and up to 1.1 and 1.7 too low (MgO), and seven faces' affinities 0.3 and 0.4 eV off on average, and up to 0.9 and 1.2; the surface energy is untested."}, "notes": ["The cut breaks 15.8 Ba–P (3.21 to 3.56 Å) bonds per nm², for the two new faces together.", "The slab is bare and stoichiometric. A learned potential (PET-OMat) chose its cut and starting positions, from which r²SCAN+rVV10 relaxed it, with its middle held. A reconstruction may have been missed."], "caution": "The crystal's structure or ground state is in some doubt; see the notes after the results.", "values": {"surface_energy_J_per_m2": 0.72, "ionisation_energy_eV": 2.11, "electron_affinity_eV": 1.58, "ionisation_energy_hse06_eV": 2.2, "electron_affinity_hse06_eV": 1.4, "gap_at_face_eV": 0.53, "tensile_surface_stress_averaged_over_directions_N_per_m": 0.4, "outer_atoms_move_out_from_slab_middle_A": {"Ba": -0.1}}, "structure": {"cell": {"a": 8.529, "b": 9.501, "c": 7.42, "beta": 106.34}, "sites": [["Ba", "4e", 0.0087, 0.1464, 0.265], ["Ba", "4e", 0.4846, 0.6637, 0.1008], ["Si", "4e", 0.3619, 0.0127, 0.9641], ["P", "4e", 0.2418, 0.5917, 0.6557], ["P", "4e", 0.2467, 0.0941, 0.6794]], "relaxed_in": "r²SCAN+rVV10", "starting_structure": "a guess, made by putting other elements into another crystal's structure, and relaxing or resizing it with learned potentials", "slab": {"atoms": 60, "thickness_A": 17.1, "surface_cell": {"a": 8.53, "b": 12.05, "gamma": 80.0}}}, "ground_state": {"method": "r²SCAN+rVV10", "program": "dft", "energy_above_hull_meV_per_atom": 0, "magnetic_order": "none"}, "notes_on_the_results": {"notes": ["The remaining notes are on the crystal's structure and ground state.", "At its size, the gap in r²SCAN+rVV10 is typically 20 to 40% too narrow, by our tests, and can be under half the real one."]}, "run_times": {"this_property": ["The learned potential PET-OMat, first guess at the structure, which DFT may not use (20 atoms): 11 s on 4 vCPUs (AMD EPYC).", "The learned potential PET-OMat, screening and relaxations of candidate slabs, 4 runs (at most 128 atoms): from 64 s (1 face) to 7.9 min (14 faces) on 16 vCPUs (AMD EPYC), summing to 12 min.", "r²SCAN+rVV10 relaxation in a fixed cell, 6 runs (cell with vacuum): from 23 s (40 atoms, 9 k-points, 5 steps) to 63 s (40 atoms, 9 k-points, 6 steps) on 16 vCPUs, summing to 4.2 min.", "r²SCAN+rVV10 single point, 12 runs: from 7 s (20 atoms, 4×4×4 k-mesh) to 43 s (60 atoms, 16 k-points, cell with vacuum) on 16 vCPUs, summing to 4.3 min.", "r²SCAN+rVV10 single point with band energies, 4 runs: from 7 s (20 atoms, 36 k-points, bands at 1 k-point) to 91 s (60 atoms, 16 k-points, bands at 20 k-points, cell with vacuum) on 16 vCPUs (AMD EPYC), summing to 4.0 min.", "HSE06 single point with band energies (20 atoms, 36 k-points, bands at 4 k-points): 23 s on 32 vCPUs (AMD EPYC).", "HSE06 single point, 3 runs (40 atoms, cell with vacuum): from 61 s (4 k-points) to 75 s (6 k-points) on 16 vCPUs, summing to 3.4 min.", "Together these used 7.6 vCPU-hours.", "These runs were for 3 cuts of its faces together."]}}